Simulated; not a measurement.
{"formula": "CaCu2Ga5", "space_group": "Immm", "property": "electric field gradients and quadrupole couplings", "method": {"name": "r²SCAN", "program": "dft", "known_error": "In our tests on 74 crystals, 83 quadrupole couplings of various elements lay typically 10% from the measured ones, and within 25% four times in five, though small ones can be far off."}, "notes": ["The gradients are for atoms at rest. Vzz is the tensor's principal value of largest size. A coupling is the size of eQVzz/h, for the isotope's tabulated quadrupole moment Q (Stone, IAEA, INDC(NDS)-0833, 2021). A site's number counts its element's sites in the structure's order."], "caution": "Some of these results are doubtful; see the notes after them.", "structure": {"cell": {"a": 3.96, "b": 7.093, "c": 9.696}, "sites": [["Ca", "2a", 0, 0, 0], ["Cu", "4j", 0.5, 0, 0.2534], ["Ga", "2d", 0.5, 0, 0.5], ["Ga", "8l", 0, 0.1914, 0.3513]], "relaxed_in": "r²SCAN", "starting_structure": "a calculated one from the Alexandria database"}, "values": {"sites": {"Ca": {"Vzz_1e21_V_per_m2": 1.45, "asymmetry": 0.32, "isotope": "43Ca", "quadrupole_coupling_size_MHz": 1.43, "highest_NQR_line_MHz": 0.303}, "Cu": {"Vzz_1e21_V_per_m2": 1.36, "asymmetry": 0.48, "Vzz_axis": "along a", "isotope": "63Cu", "quadrupole_coupling_size_MHz": 7.23, "highest_NQR_line_MHz": 3.75}, "Ga1": {"Vzz_1e21_V_per_m2": -7.01, "asymmetry": 0.33, "isotope": "69Ga", "quadrupole_coupling_size_MHz": 29.0, "highest_NQR_line_MHz": 14.8}, "Ga2": {"Vzz_1e21_V_per_m2": -5.48, "asymmetry": 0.32, "isotope": "69Ga", "quadrupole_coupling_size_MHz": 22.7, "highest_NQR_line_MHz": 11.5}}}, "ground_state": {"method": "r²SCAN", "program": "dft", "energy_above_hull_meV_per_atom": 33, "magnetic_order": "none"}, "notes_on_the_results": {"notes": ["By Löwdin's projections, Cu's d orbitals hold 9.69 electrons, and dxy + dx²−y² − (dxz + dyz)/2 − dz² is 0.00, with z along the axis of Vzz. These counts move charge from anions to cations, so they compare only between sites with like neighbours, and to about 0.03 electron. A positive imbalance makes Vzz more positive, but uneven p orbitals, which aren't counted, often outweigh it.", "At Ca, Ga1 and Ga2, a coarser mesh of k-points may change the gradient by up to a quarter, or by 0.04 × 10²¹ V/m² where it is small.", "The remaining notes are on the crystal's structure and ground state.", "The crystal's relaxation began in space group C2/m with 8 atoms in the primitive cell, and ended within 0.03 Å of the higher symmetry of space group Immm."]}, "run_times": {"this_property": ["r²SCAN single point with electric field gradients, 2 runs (8 atoms): 18 s (1,400 k-points) and 30 s (3,072 k-points) on 16 vCPUs (AMD EPYC).", "r²SCAN single point (8 atoms, 640 k-points): 14 s on 16 vCPUs (AMD EPYC).", "Together these used 17 vCPU-minutes."]}}